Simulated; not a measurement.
{"formula": "C12H10N2S6", "space_group": "P-1", "property": "electric field gradients and quadrupole couplings", "method": {"name": "r²SCAN+rVV10", "program": "dft", "known_error": "In our tests on 74 crystals, 83 quadrupole couplings of various elements lay typically 10% from the measured ones, and within 25% four times in five, though small ones can be far off."}, "notes": ["The gradients are for atoms at rest. Vzz is the tensor's principal value of largest size. A coupling is the size of eQVzz/h, for the isotope's tabulated quadrupole moment Q (Stone, IAEA, INDC(NDS)-0833, 2021). A site's number counts its element's sites in the structure's order.", "Our tests had no ²H, and no ¹⁴N in a molecule. Where water or a CH₃, NH₃ or NH₄ group turns, a measured coupling is an average, and can be far smaller."], "caution": "Some of these results are doubtful; see the notes after them.", "values": {"sites": {"C1": {"Vzz_1e21_V_per_m2": -2.93, "asymmetry": 0.04}, "C2": {"Vzz_1e21_V_per_m2": 2.13, "asymmetry": 0.18}, "C3": {"Vzz_1e21_V_per_m2": 1.49, "asymmetry": 0.97}, "C4": {"Vzz_1e21_V_per_m2": 0.86, "asymmetry": 0.77}, "C5": {"Vzz_1e21_V_per_m2": 3.13, "asymmetry": 0.54}, "C6": {"Vzz_1e21_V_per_m2": 2.01, "asymmetry": 0.18}, "C7": {"Vzz_1e21_V_per_m2": 1.08, "asymmetry": 0.38}, "C8": {"Vzz_1e21_V_per_m2": 1.01, "asymmetry": 0.33}, "C9": {"Vzz_1e21_V_per_m2": 2.94, "asymmetry": 0.08}, "C10": {"Vzz_1e21_V_per_m2": 0.96, "asymmetry": 0.33}, "C11": {"Vzz_1e21_V_per_m2": -2.94, "asymmetry": 0.03}, "C12": {"Vzz_1e21_V_per_m2": 2.99, "asymmetry": 0.13}, "H1": {"Vzz_1e21_V_per_m2": 2.82, "asymmetry": 0.03, "isotope": "2H", "quadrupole_coupling_size_MHz": 0.195, "highest_NQR_line_MHz": 0.148}, "H2": {"Vzz_1e21_V_per_m2": 2.73, "asymmetry": 0.03, "isotope": "2H", "quadrupole_coupling_size_MHz": 0.189, "highest_NQR_line_MHz": 0.143}, "H3": {"Vzz_1e21_V_per_m2": 2.76, "asymmetry": 0.03, "isotope": "2H", "quadrupole_coupling_size_MHz": 0.191, "highest_NQR_line_MHz": 0.145}, "H4": {"Vzz_1e21_V_per_m2": 2.69, "asymmetry": 0.05, "isotope": "2H", "quadrupole_coupling_size_MHz": 0.186, "highest_NQR_line_MHz": 0.142}, "H5": {"Vzz_1e21_V_per_m2": 2.81, "asymmetry": 0.03, "isotope": "2H", "quadrupole_coupling_size_MHz": 0.195, "highest_NQR_line_MHz": 0.147}, "H6": {"Vzz_1e21_V_per_m2": 2.7, "asymmetry": 0.03, "isotope": "2H", "quadrupole_coupling_size_MHz": 0.187, "highest_NQR_line_MHz": 0.141}, "H7": {"Vzz_1e21_V_per_m2": 2.8, "asymmetry": 0.04, "isotope": "2H", "quadrupole_coupling_size_MHz": 0.194, "highest_NQR_line_MHz": 0.147}, "H8": {"Vzz_1e21_V_per_m2": 2.85, "asymmetry": 0.02, "isotope": "2H", "quadrupole_coupling_size_MHz": 0.197, "highest_NQR_line_MHz": 0.149}, "H9": {"Vzz_1e21_V_per_m2": 2.71, "asymmetry": 0.04, "isotope": "2H", "quadrupole_coupling_size_MHz": 0.187, "highest_NQR_line_MHz": 0.142}, "H10": {"Vzz_1e21_V_per_m2": 2.72, "asymmetry": 0.02, "isotope": "2H", "quadrupole_coupling_size_MHz": 0.188, "highest_NQR_line_MHz": 0.142}, "N1": {"Vzz_1e21_V_per_m2": -8.5, "asymmetry": 0.21, "Vzz_axis": "towards a neighbouring C", "isotope": "14N", "quadrupole_coupling_size_MHz": 4.2, "highest_NQR_line_MHz": 3.37}, "N2": {"Vzz_1e21_V_per_m2": -8.41, "asymmetry": 0.23, "Vzz_axis": "towards a neighbouring C", "isotope": "14N", "quadrupole_coupling_size_MHz": 4.16, "highest_NQR_line_MHz": 3.35}, "S1": {"Vzz_1e21_V_per_m2": -24.7, "asymmetry": 0.75, "isotope": "33S", "quadrupole_coupling_size_MHz": 41.4, "highest_NQR_line_MHz": 22.6}, "S2": {"Vzz_1e21_V_per_m2": -21.9, "asymmetry": 0.89, "isotope": "33S", "quadrupole_coupling_size_MHz": 36.8, "highest_NQR_line_MHz": 20.7}, "S3": {"Vzz_1e21_V_per_m2": -21.7, "asymmetry": 0.91, "isotope": "33S", "quadrupole_coupling_size_MHz": 36.3, "highest_NQR_line_MHz": 20.5}, "S4": {"Vzz_1e21_V_per_m2": -21.5, "asymmetry": 0.9, "isotope": "33S", "quadrupole_coupling_size_MHz": 36.1, "highest_NQR_line_MHz": 20.3}, "S5": {"Vzz_1e21_V_per_m2": -22.4, "asymmetry": 0.86, "isotope": "33S", "quadrupole_coupling_size_MHz": 37.6, "highest_NQR_line_MHz": 21.0}, "S6": {"Vzz_1e21_V_per_m2": -25.8, "asymmetry": 0.69, "isotope": "33S", "quadrupole_coupling_size_MHz": 43.3, "highest_NQR_line_MHz": 23.3}}}, "structure": {"cell": {"a": 7.684, "b": 8.734, "c": 12.371, "alpha": 75.74, "beta": 77.55, "gamma": 73.1}, "sites": [["C", "2i", 0.0034, 0.0568, 0.2488], ["C", "2i", 0.0101, 0.6855, 0.4129], ["C", "2i", 0.0119, 0.4354, 0.7544], ["C", "2i", 0.0599, 0.8622, 0.6597], ["C", "2i", 0.0651, 0.7381, 0.491], ["C", "2i", 0.189, 0.3692, 0.7123], ["C", "2i", 0.2396, 0.6863, 0.0071], ["C", "2i", 0.242, 0.7987, 0.623], ["C", "2i", 0.2629, 0.508, 0.0625], ["C", "2i", 0.3342, 0.0917, 0.9138], ["C", "2i", 0.3825, 0.8028, 0.678], ["C", "2i", 0.4706, 0.1599, 0.8203], ["H", "2i", 0.1423, 0.7232, 0.9475], ["H", "2i", 0.189, 0.7653, 0.0689], ["H", "2i", 0.2071, 0.1014, 0.8838], ["H", "2i", 0.307, 0.4303, -0.0005], ["H", "2i", 0.2987, 0.1546, 0.9847], ["H", "2i", 0.3628, 0.4648, 0.1211], ["H", "2i", 0.3714, 0.7065, 0.9604], ["H", "2i", 0.3936, 0.9627, 0.9447], ["H", "2i", 0.4043, 0.8425, 0.1501], ["H", "2i", 0.5122, 0.0922, 0.7517], ["N", "2i", 0.0578, 0.9884, 0.1743], ["N", "2i", 0.4955, 0.8046, 0.726], ["S", "2i", 0.0478, 0.4587, 0.1358], ["S", "2i", 0.1005, 0.1582, 0.4112], ["S", "2i", 0.16, 0.5754, 0.3146], ["S", "2i", 0.2238, 0.2803, 0.5939], ["S", "2i", 0.297, 0.7069, 0.5058], ["S", "2i", 0.3821, 0.376, 0.7609]], "relaxed_in": "r²SCAN+rVV10", "starting_structure": "a measured one from the Crystallography Open Database"}, "ground_state": {"method": "r²SCAN+rVV10", "program": "dft", "energy_above_hull_meV_per_atom": 314, "magnetic_order": "none"}, "notes_on_the_results": {"notes": ["By Löwdin's projections, N1's p orbital along the axis of Vzz holds 1.49 electrons, and the two across it 1.08 each on average; N2's p orbital along the axis of Vzz holds 1.49 electrons, and the two across it 1.08 each on average. These counts move charge from anions to cations, so they compare only between sites with like neighbours, and to about 0.03 electron. In our tests such counts followed large changes of a gradient, but not always those of about 10%.", "Where the asymmetry is near 1, Vzz's sign and axis say little.", "The remaining notes are on the crystal's structure and ground state.", "Its volume ends 7% smaller than in the measured structure from which it began. The calculation leaves out thermal and zero-point expansion.", "In our tests on crystals of molecules, so narrow a gap in r²SCAN+rVV10 was typically 25 to 40% narrower than HSE06's, which may itself be too narrow."]}, "run_times": {"this_property": ["r²SCAN+rVV10 single point with electric field gradients (60 atoms, 60 k-points): 31 s on 16 vCPUs (AMD EPYC).", "r²SCAN+rVV10 single point (60 atoms, 60 k-points): 62 s on 16 vCPUs (Intel Xeon).", "Together these used 25 vCPU-minutes."]}}